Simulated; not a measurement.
{"formula": "EuO", "space_group": "Fm-3m", "property": "orbital make-up of the electronic states", "method": {"name": "r²SCAN, with Löwdin's projections of the states", "program": "our DFT code", "known_error": "In our tests on 61 crystals, our DFT code and VASP agreed within 0.05 eV on a centre and 1 point on a share nine times in ten, but another choice of orbitals often changes a share by 10 to 60% of itself, and typically moves a centre by 0.1 eV, or by 0.3 for an early metal's d and 0.7 for a metal's p."}, "notes": ["Our DFT code projects the states on free atoms' orbitals, made orthogonal by Löwdin's method, and our own script averages over energy, so counts and shares are approximate.", "A shell's centre is the mean energy of the middle 80% of its filled states, over all its element's atoms, and its marks are the means around their 10% and 90% points. Its count includes its share of the bonds, so a formally empty shell has one too.", "What a shell has below the lowest energy that is counted, as in the 2s bands of N, O and F, is left out, so its count can be short.", "Energies are from the Fermi level, and states are counted down to −12 eV. A shell may have gaps between its marks, so its centre is a mean and needn't be a level. Weight in a distant band can pull a mark far out, and the centre too.", "Densities of states are of both spins, and are converged to about 5%, except beside narrow peaks and in dips. Those at the Fermi level are averaged over about 0.1 eV, so beside a steep edge they take in its tail.", "The rest of the states lies in shells that aren't named, such as most elements' outer s, or in no orbital, as between the atoms. Most metals' empty p shells aren't projected on, so their neighbours' counts and shares take in part of that weight.", "The d shell of Eu is wide enough to take in part of the neighbours' states, so its weight in the filled states and at the Fermi level can be too high.", "These states are calculated without spin–orbit coupling, which would split Eu 4f.", "The remaining notes are on the crystal's structure and ground state.", "r²SCAN can make the volume of a compound of divalent Eu 5% too small.", "Going by its formulas, the lowest mixture of competing phases holds more trivalent Eu than the crystal does. r²SCAN binds that ion too weakly, and so puts the crystal too low against that mixture, by up to about 90 meV per atom.", "r²SCAN can choose the wrong magnetic order in a metal."], "caution": "The crystal's structure or ground state is in some doubt; see the notes after the results.", "structure": {"cell": {"a": 5.047}, "sites": [["Eu", "4a", 0, 0, 0], ["O", "4b", 0.5, 0.5, 0.5]], "relaxed_in": "r²SCAN", "starting_structure": "a measured one from the Crystallography Open Database"}, "values": {"filled_shells": {"Eu 5d": {"electrons_per_atom": 1.1, "centre_eV": -4.35, "lower_mark_eV": -5.8, "upper_mark_eV": -0.7}, "Eu 4f": {"electrons_per_atom": 6.8, "centre_eV": -0.4, "lower_mark_eV": -0.6, "upper_mark_eV": -0.2}, "O 2p": {"electrons_per_atom": 4.8, "centre_eV": -4.88, "lower_mark_eV": -5.7, "upper_mark_eV": -4.3}}, "states_at_the_fermi_level_per_eV_per_atom": 0.47, "mean_states_per_eV_per_atom_in_ranges_from_the_fermi_level": {"−1.5 to 0 eV": 2.33, "−0.3 to 0 eV": 3.36, "0 to 0.3 eV": 0.19, "0 to 1.5 eV": 0.24}, "shares_at_the_fermi_level_percent": {"Eu 4f": 85, "Eu 5d": 8, "O 2p": 6, "the rest": 1}, "states_at_the_fermi_level_per_eV_per_atom_of_its_element": {"Eu 5d": 0.076, "Eu 4f": 0.8, "O 2p": 0.054}}, "ground_state": {"method": "r²SCAN", "program": "our DFT code", "energy_above_hull_meV_per_atom": 0, "magnetic_order": "ferromagnetic"}, "notes_on_the_results": {"notes": ["Within 1.5 eV of the Fermi level the density of states, per eV and atom and averaged over about 0.1 eV, is highest (7.54) at −0.35 eV. It stays above half of that from −0.62 to −0.18 eV. Unaveraged, it is under 0.002, as in a gap or a very light band, from about −4.02 to −1.32 eV.", "The remaining notes are on the crystal's structure and ground state.", "Its volume ends 6% smaller than in the measured structure from which it began, which is beyond the usual error.", "r²SCAN puts europium's filled 4f states too high, which often closes a gap, and then makes its magnetic order unreliable. In that functional the crystal's electrons nearly fill whole bands, so the real one may well be a semiconductor."]}, "run_times": {"this_property": ["Our DFT code, r²SCAN single point with density of states (2 atoms, 12×12×12 k-mesh, 22×22×22 k-mesh for the density of states, spin-polarised): 14 s on 4 vCPUs (AMD EPYC)."]}}